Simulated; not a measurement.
{"formula": "Zn3InAlO6", "space_group": "R3m", "property": "surface energy and band edges", "of": {"face": "(1 1 -2 0)", "termination": "Zn3InAlO6, with Zn3InAlO6 at 1.62 Å beneath it as cut"}, "method": {"name": "r²SCAN on a slab, with HSE06 for the band edges that are marked so", "program": "dft", "known_error": "In our tests on ten faces, ionisation energies were on average 0.4 eV off in HSE06 and 0.8 in r²SCAN, and up to 1.1 and 1.7 too low (MgO), and seven faces' affinities 0.3 and 0.4 eV off on average, and up to 0.9 and 1.2; the surface energy is untested."}, "notes": ["The band edges are the crystal's own, and leave out the face's states in the gap.", "The slab is bare and stoichiometric. A learned potential (PET-OMat) chose its cut and starting positions, from which r²SCAN relaxed it, with its middle held. A reconstruction may have been missed.", "The remaining notes are on the crystal's structure and ground state.", "The gap of an oxide of Zn, Cd, In or tetravalent Sn in r²SCAN is often half the real one."], "values": {"surface_energy_J_per_m2": 1.21, "ionisation_energy_eV": 6.04, "electron_affinity_eV": 4.17, "ionisation_energy_hse06_eV": 6.87, "electron_affinity_hse06_eV": 3.77, "gap_at_face_eV": 1.49, "filled_surface_states_above_valence_top_eV": 0.26, "empty_surface_states_below_conduction_bottom_eV": 0.13, "tensile_surface_stress_averaged_over_directions_N_per_m": 0.6, "outer_atoms_move_out_from_slab_middle_A": {"Zn": -0.23, "In": -0.04, "Al": -0.25, "O": {"least": -0.27, "greatest": 0.11}}}, "structure": {"cell": {"a": 3.249, "c": 41.285}, "sites": [["Zn", "3a", 0, 0, 0], ["Zn", "3a", 0, 0, 0.1222], ["Zn", "3a", 0, 0, 0.5184], ["In", "3a", 0, 0, 0.2592], ["Al", "3a", 0, 0, 0.3944], ["O", "3a", 0, 0, 0.0612], ["O", "3a", 0, 0, 0.1699], ["O", "3a", 0, 0, 0.349], ["O", "3a", 0, 0, 0.44], ["O", "3a", 0, 0, 0.5659], ["O", "3a", 0, 0, 0.9527]], "relaxed_in": "r²SCAN", "starting_structure": "a calculated one, made by putting other elements into a structure from the Materials Project or the Crystallography Open Database and relaxing it with the learned potential PET-OMat", "slab": {"atoms": 121, "thickness_A": 17.9, "surface_cell": {"a": 5.63, "b": 13.89, "gamma": 82.2}}}, "ground_state": {"method": "r²SCAN", "program": "dft", "energy_above_hull_meV_per_atom": 33, "magnetic_order": "none"}, "notes_on_the_results": {"notes": ["The cut breaks 7.7 Zn–O (1.98 Å), 5.2 In–O (2.17 to 2.18 Å) and 2.6 Al–O (1.88 Å) bonds per nm², for the two new faces together."]}, "run_times": {"this_property": ["The learned potential PET-OMat, first guess at the structure, which DFT may not use (11 atoms): 17 s on 4 vCPUs (AMD EPYC).", "The learned potential PET-OMat, screening and relaxations of candidate slabs, 5 runs (at most 128 atoms): from 93 s (1 face) to 5.0 min (13 faces) on 16 vCPUs, summing to 15 min.", "r²SCAN single point, 20 runs: from 23 s (77 atoms, 3 k-points, cell with vacuum) to 9.6 min (132 atoms, 36 k-points, cell with vacuum) on 16 vCPUs, summing to 54 min.", "r²SCAN single point, 5 runs: from 11 s (11 atoms, 126 k-points) to 36 s (22 atoms, 72 k-points) on 4 vCPUs (Intel Xeon), summing to 1.9 min.", "r²SCAN relaxation in a fixed cell, 2 runs (6 k-points, cell with vacuum): 51 s (77 atoms, 6 steps) and 2.3 min (121 atoms, 5 steps) on 16 vCPUs (Intel Xeon).", "r²SCAN single point (11 atoms, 120 k-points): 17 s on 4 vCPUs (Intel Xeon 6975P-C).", "r²SCAN single point with band energies (121 atoms, 8 k-points, bands at 22 k-points, cell with vacuum): 1.7 min on 16 vCPUs (AMD EPYC).", "r²SCAN single point with band energies, 2 runs (11 atoms, bands at 1 k-point): 4 s (100 k-points) and 14 s (64 k-points) on 4 vCPUs (Intel Xeon).", "HSE06 single point with band energies (11 atoms, 100 k-points, bands at 1 k-point): 15 s on 16 vCPUs (AMD EPYC).", "HSE06 single point (77 atoms, 3 k-points, cell with vacuum): 86 s on 16 vCPUs (Intel Xeon).", "Together these used 20 vCPU-hours.", "These runs were for 7 cuts of its faces together."]}}